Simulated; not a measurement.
{"formula": "Na3VOS3", "space_group": "Cmc2_1", "property": "Raman spectrum", "method": {"name": "harmonic modes at Γ, from force constants, Born charges and Raman tensors by perturbation theory in r²SCAN, with Placzek's formula for a powder's areas at 532 nm and 300 K, off resonance", "program": "The DFT code, with our own scripts for the modes, their symmetries and their areas", "known_error": "In our tests on 40 insulators, half of 110 measured Raman lines were met within 1.4%, and nine in ten within 7%; the line of largest area was the one that is measured strongest in 8 of 10 crystals (whose spectra we took from memory), and no efficiency was set against a measured one."}, "notes": ["Strongest means of largest area. Widths aren't calculated, and a narrow line may stand taller.", "Only a few kinds of bond are examined in naming a mode's motion, so it may also stretch others.", "Stability away from Γ wasn't calculated.", "The remaining notes are on the crystal's structure and ground state.", "In our tests on thirteen oxides of pentavalent V, the gap in r²SCAN was from 13% narrower than the measured one to 30% wider, and more often wider."], "caution": "Some of these results are doubtful; see the notes after them.", "values": {"lines_allowed_by_symmetry": 45, "strongest_line_cm-1": 435, "strongest_line_percent_of_area": 28, "strongest_line_efficiency_1e-9_per_cm_per_sr": 550, "total_efficiency_1e-9_per_cm_per_sr": 2000, "lines": [{"frequency_cm-1": 50, "symmetry": "A2", "area_percent_of_strongest": 3, "kinetic_energy_and_motion": "Na 52%, S 47%"}, {"frequency_cm-1": 66, "symmetry": "A1", "area_percent_of_strongest": 8, "kinetic_energy_and_motion": "S 51%, Na 43%"}, {"frequency_cm-1": 71, "symmetry": "A2", "area_percent_of_strongest": "<1", "kinetic_energy_and_motion": "S 51%, Na 42%"}, {"frequency_cm-1": 79, "symmetry": "B1", "area_percent_of_strongest": 4, "kinetic_energy_and_motion": "Na 57%, S 43%"}, {"frequency_cm-1": 86, "symmetry": "B2", "area_percent_of_strongest": 3, "kinetic_energy_and_motion": "S 40%, Na 27%, V 25%"}, {"frequency_cm-1": 92, "symmetry": "B1", "area_percent_of_strongest": 27, "kinetic_energy_and_motion": "Na 50%, S 47%"}, {"frequency_cm-1": 93, "symmetry": "B2", "area_percent_of_strongest": 27, "kinetic_energy_and_motion": "Na 48%, S 47%"}, {"frequency_cm-1": 109, "symmetry": "A2", "area_percent_of_strongest": 10, "kinetic_energy_and_motion": "Na 40%, V 25%, S 25%"}, {"frequency_cm-1": 110, "symmetry": "A1", "area_percent_of_strongest": 1, "kinetic_energy_and_motion": "S 37%, V 30%, Na 21%"}, {"frequency_cm-1": 116, "symmetry": "A2", "area_percent_of_strongest": "<1", "kinetic_energy_and_motion": "Na 79%, S 20%"}, {"frequency_cm-1": 120, "symmetry": "B1", "area_percent_of_strongest": 3, "kinetic_energy_and_motion": "Na 75%, S 22%"}, {"frequency_cm-1": 120, "symmetry": "B2", "area_percent_of_strongest": 2, "kinetic_energy_and_motion": "Na 82%"}, {"frequency_cm-1": 127, "symmetry": "A1", "area_percent_of_strongest": "<1", "kinetic_energy_and_motion": "Na 88%"}, {"frequency_cm-1": 144, "symmetry": "B1", "area_percent_of_strongest": 2, "kinetic_energy_and_motion": "Na 58%, S 41%"}, {"frequency_cm-1": 153, "symmetry": "A2", "area_percent_of_strongest": "<1", "kinetic_energy_and_motion": "Na 49%, S 41%"}, {"frequency_cm-1": 156, "symmetry": "A1", "area_percent_of_strongest": 4, "kinetic_energy_and_motion": "Na 74%"}, {"frequency_cm-1": 161, "symmetry": "B2", "area_percent_of_strongest": 3, "kinetic_energy_and_motion": "Na 50%, S 40%"}, {"frequency_cm-1": 163, "symmetry": "A2", "area_percent_of_strongest": 16, "kinetic_energy_and_motion": "Na 60%, S 37%"}, {"frequency_cm-1": 163, "symmetry": "A1", "area_percent_of_strongest": 17, "kinetic_energy_and_motion": "Na 50%, S 42%"}, {"frequency_cm-1": 166, "symmetry": "B1", "area_percent_of_strongest": 11, "kinetic_energy_and_motion": "Na 50%, S 42%"}, {"frequency_cm-1": 170, "symmetry": "B2", "area_percent_of_strongest": 1, "kinetic_energy_and_motion": "Na 71%, S 19%"}, {"frequency_cm-1": 172, "symmetry": "B2", "area_percent_of_strongest": 15, "kinetic_energy_and_motion": "S 68%, Na 31%"}, {"frequency_cm-1": 176, "symmetry": "A2", "area_percent_of_strongest": 4, "kinetic_energy_and_motion": "S 64%, Na 32%"}, {"frequency_cm-1": 179, "symmetry": "A1", "area_percent_of_strongest": 12, "kinetic_energy_and_motion": "S 67%, Na 31%"}, {"frequency_cm-1": 200, "symmetry": "A1", "area_percent_of_strongest": 5, "kinetic_energy_and_motion": "Na 62%, S 30%"}, {"frequency_cm-1": 206, "symmetry": "B2", "area_percent_of_strongest": "<1", "kinetic_energy_and_motion": "Na 53%, S 31%"}, {"frequency_cm-1": 210, "symmetry": "B1", "area_percent_of_strongest": 2, "kinetic_energy_and_motion": "S 45%, Na 37%, V 18%"}, {"frequency_cm-1": 213, "symmetry": "A1", "area_percent_of_strongest": 5, "kinetic_energy_and_motion": "Na 45%, S 45%"}, {"frequency_cm-1": 221, "symmetry": "B1", "area_percent_of_strongest": 6, "kinetic_energy_and_motion": "S 62%, Na 36%"}, {"frequency_cm-1": 227, "symmetry": "B2", "area_percent_of_strongest": "<1", "kinetic_energy_and_motion": "Na 45%, S 26%, V 21%"}, {"frequency_cm-1": 230, "symmetry": "B2", "area_percent_of_strongest": 2, "kinetic_energy_and_motion": "Na 53%, S 38%"}, {"frequency_cm-1": 234, "symmetry": "A2", "area_percent_of_strongest": 9, "kinetic_energy_and_motion": "S 59%, Na 35%"}, {"frequency_cm-1": 237, "symmetry": "A1", "area_percent_of_strongest": 4, "kinetic_energy_and_motion": "Na 46%, S 26%, V 20%"}, {"frequency_cm-1": 327, "symmetry": "B2", "area_percent_of_strongest": 4, "kinetic_energy_and_motion": "O 73%, S 19%; turns VO groups"}, {"frequency_cm-1": 333, "symmetry": "A1", "area_percent_of_strongest": 1, "kinetic_energy_and_motion": "O 73%, S 18%; turns VO groups"}, {"frequency_cm-1": 349, "symmetry": "A2", "area_percent_of_strongest": 1, "kinetic_energy_and_motion": "O 74%, S 17%; turns VO groups"}, {"frequency_cm-1": 354, "symmetry": "B1", "area_percent_of_strongest": 3, "kinetic_energy_and_motion": "O 76%, S 16%; turns VO groups"}, {"frequency_cm-1": 435, "symmetry": "A1", "area_percent_of_strongest": 100, "kinetic_energy_and_motion": "S 83%; stretches V–S"}, {"frequency_cm-1": 436, "symmetry": "B2", "area_percent_of_strongest": 25, "kinetic_energy_and_motion": "S 80%; stretches V–S"}, {"frequency_cm-1": 475, "symmetry": "B2", "area_percent_of_strongest": "<1", "kinetic_energy_and_motion": "V 53%, S 42%; stretches V–S"}, {"frequency_cm-1": 476, "symmetry": "A1", "area_percent_of_strongest": 7, "kinetic_energy_and_motion": "V 53%, S 43%; stretches V–S"}, {"frequency_cm-1": 495, "symmetry": "A2", "area_percent_of_strongest": 4, "kinetic_energy_and_motion": "V 56%, S 38%; stretches V–S"}, {"frequency_cm-1": 503, "symmetry": "B1", "area_percent_of_strongest": "<1", "kinetic_energy_and_motion": "V 55%, S 41%; stretches V–S"}, {"frequency_cm-1": 888, "symmetry": "A1", "area_percent_of_strongest": 7, "kinetic_energy_and_motion": "O 75%, V 25%; stretches V–O"}, {"frequency_cm-1": 894, "symmetry": "B2", "area_percent_of_strongest": "<1", "kinetic_energy_and_motion": "O 75%, V 25%; stretches V–O"}], "optical_modes_by_where_symmetry_allows_them": {"Raman": "10A2", "Raman and infrared": "13A1 + 9B1 + 13B2"}, "mean_electronic_permittivity": 3.83}, "structure": {"cell": {"a": 9.652, "b": 11.871, "c": 5.87}, "sites": [["Na", "4a", 0, 0.1186, 0], ["Na", "8b", 0.2065, 0.3794, 0.02], ["V", "4a", 0, 0.2965, 0.419], ["O", "4a", 0, 0.3014, 0.1374], ["S", "4a", 0, 0.1187, 0.5158], ["S", "8b", 0.1895, 0.376, 0.5344]], "relaxed_in": "r²SCAN", "starting_structure": "a measured one from the Crystallography Open Database"}, "ground_state": {"method": "r²SCAN", "program": "dft", "energy_above_hull_meV_per_atom": 0, "magnetic_order": "none"}, "notes_on_the_results": {"notes": ["A spectrum might not resolve the strongest and the line at 435.5 cm⁻¹. As one line, they would have an efficiency of 687 × 10⁻⁹ per cm and steradian, but only vibrations that symmetry makes equal count as one line here.", "In the vibration at 435 cm⁻¹, with the largest move of an atom taken as 0.1 Å, the first-order changes of length include +0.09 to +0.12 Å for V–S (2.17 to 2.19 Å long), −0.02 Å for Na–O (2.30 to 2.32 Å long) and −0.08 to +0.03 Å for Na–S (2.82 to 3.19 Å long, and changing most at 3.00).", "For the three strongest lines, the sites with at least 15% of the kinetic energy are: S2 (61%) and S1 (22%) in the A1 line at 435 cm⁻¹; S1 (37%) and Na1 (36%) in the B2 line at 93 cm⁻¹; S2 (47%) and Na2 (47%) in the B1 line at 92 cm⁻¹. An element's sites are numbered in the structure's order.", "With a least direct gap of only 2.23 eV in r²SCAN, the Raman strengths are rough, and in our test a gap of 1.2 eV gave ZnO the wrong strongest line. They grow fast as a gap narrows, so any error in the gap shows in them, and a laser of 2.33 eV that is near the real gap, or above it, gives other strengths, by resonance.", "Polar modes are given at their transverse frequencies, with only the Raman area that is scattered within about 15 cm⁻¹ of those. Their longitudinal and oblique waves scatter at other frequencies, up to 917 cm⁻¹, and are left out of the lines, the total and the shares."]}, "run_times": {"this_property": ["r²SCAN DFPT Γ-point phonons, permittivity and Born charges with their ground state (16 atoms, 48 k-points, further k-points of its own for the field's response): 50 s on 16 vCPUs (AMD EPYC).", "r²SCAN DFPT Raman tensors and χ⁽²⁾ with their ground state (16 atoms, 36 k-points, further k-points of its own for the field's response): 65 s on 16 vCPUs (AMD EPYC).", "Together these used 31 vCPU-minutes."]}}